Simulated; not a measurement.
{"molecule": "YCl2(NEtMe)", "what": "How dichloro(ethylmethylamido)yttrium ionises, takes up an electron and breaks into ions, in the gas", "formula": "C3H8Cl2NY", "ligands": {"NEtMe": "ethylmethylamido"}, "about": "Each species is calculated as one molecule in vacuum, in its lowest form found. Molecules are chosen to fill series, and some have never been made.", "series": ["The ions of MCl2(NEtMe), in the gas", "The ions of YCl2X, in the gas", "Ions by the loss of Cl from MCl2(NEtMe), in the gas", "Ions by the loss of Cl from YCl2X, in the gas", "Ions by the loss of NEtMe from MCl2(NEtMe), in the gas", "Ions by the loss of X from YCl2X, in the gas"], "method": {"program": "PySCF 2.15.1, with density fitting. Our own code converges most of its orbitals, by direct minimisation, moves the atoms, and does some of its sums in a faster order.", "structures": "Relaxed in ωB97X-D3(BJ) and def2-TZVP (def2-SVP on C and H past 12 atoms), with core potentials beyond Kr, and with diffuse s and p functions for an anion. Differences of its forces gave the harmonic vibrations. Hirshfeld's charges and spins rest on spherical, spin-restricted Hartree–Fock atoms in their ground configurations, with fractional fillings.", "search": "A neutral's shapes, conformers and spins were searched with the learned potential OrbMol-v2, and then with DFT. Each ion was relaxed in its likely spins, first in def2-SVP, from the neutral's structure, from forms that the potential proposed and, with up to 8 atoms, from stretched and bent ones. It's the lowest form that any start reached, even if its bonds changed. Other isomers weren't searched for, and may lie lower. For YCl(NEtMe)⁺, a low form with other bonds that the search had passed over was then tried in ωB97M-V. Whatever its spin, such a further form is given only if, with the shared terms, it's over 0.05 eV below the first in ωB97M-V, and below it in another functional too.", "energies": "Differences of single points on those structures, with all electrons and scalar relativity (X2C), in x2c-TZVPPall with diffuse s, p and d functions (on H, x2c-TZVPall with a diffuse s). Each electronic state is the lowest found in ωB97X-D3(BJ), and the other methods start from it. Open shells are unrestricted, and so is a singlet where that was found to lower it. The main method is ωB97M-V, whose VV10 term is added after convergence, and B2GP-PLYP is a double hybrid. Each species has the spin that is lowest in ωB97M-V, unless all three other functionals put another lower. PBE0, and r²SCAN more so, tend to spread a hole or an extra electron too widely, which makes such ions too stable. An anion counts only if it holds its electron, in ωB97M-V and at its own structure, since the energy of one that doesn't depends on the basis.", "CCSD(T)": "On BHandHLYP's determinant of the same state, in x2c-QZVPPall with diffuse s to f functions (on H, x2c-TZVPPall with diffuse s and p). The empty orbitals are cut to the natural ones with fillings over about 10⁻⁴, and MP2 adds the rest. The valence is correlated, with the outer core of groups 1 to 12 and the filled d shell of groups 13 and 14. It isn't extrapolated to a complete basis.", "shared_terms": "Every method's value includes the same spin–orbit shift, from two-component X2C with Boettger's screening, in a split-valence basis, with 30% exact and 70% non-collinear Slater exchange, whose spin part is scaled where a transition metal's spin would otherwise change. In tests that scaling itself lowered a state by up to 0.14 eV (2% of an ionisation energy), and which states had it isn't recorded. The shift can also miss much of a degenerate level's lowering, which matters most in small radicals of heavy metals. Adiabatic values and thresholds are for 0 K, with the same unscaled zero-point energies. Vertical ones have none. An affinity is positive where the anion lies below the neutral.", "neutrals_whose_search_was_refined_in_PBE0-D3(BJ)_in_dft": ["YCl2(NEtMe)", "YCl2", "NEtMe"]}, "checks_against_measurements": ["On 24 measured vertical ionisation energies of transition metals' compounds (d⁰ and d¹⁰ halides and oxides, metallocenes and two carbonyls), ωB97M-V is off by a mean of 0.22 eV (2.3%), which passes the limit of 5% that was set beforehand, as do its trends. It had no case like this one, so this counts as unchecked.", "On 23 measured adiabatic ionisation energies of transition metals' compounds (small oxides, carbonyls, Cp compounds and three monofluorides), ωB97M-V is off by a mean of 0.22 eV (2.9%), which passes the limit of 5% that was set beforehand, as do its trends. It had no case like this one, so this counts as unchecked.", "On 36 measured adiabatic electron affinities of transition metals' compounds (mostly oxides and carbonyls, with only two halides), ωB97M-V is off by a mean of 0.20 eV (9.8%), which passes the limit of 12% that was set beforehand, as do its trends. It had no case like this one, so this counts as unchecked.", "On 14 measured vertical detachment energies (two thirds of them of metal halides' closed-shell anions), ωB97M-V is off by a mean of 0.13 eV (2.7%), but that is too few to judge. It gave no value for 1 more. Its mean signed error is -2.0%, and its largest is 0.22 eV. Its differences between related molecules are 17% off, and 5 of the 5 that are clearly not zero have the right sign. The other methods' mean errors are PBE0-D3(BJ) 11.1% on 14, r²SCAN-D4 15.0% on 14, B2GP-PLYP-D3(BJ) 5.4% on 14, CCSD(T) 1.2% on 14.", "On 16 measured thresholds of dissociative ionisation (of halomethanes, three hydrides and three carbonyls), ωB97M-V is off by a mean of 0.25 eV (2.1%), which passes the limit of 3% that was set beforehand, as do its trends. It had no case like this one, so this counts as unchecked.", "Vertical affinities and the other thresholds have no check of their own."], "check_of_the_search": "120 of these molecules, of up to 25 atoms, were drawn at random and calculated again from other starts, with twice the search. Of 63 main-group ones, 59 kept their ionisation energies and adiabatic affinity within 0.05 eV (about 0.5% of an ionisation energy), and in 1 a value changed by over 0.2 eV or only one search found the ion. Of 57 with a transition metal, 54 kept their ionisation energies and adiabatic affinity within 0.05 eV (about 0.5% of an ionisation energy), and in none a value changed by over 0.2 eV or only one search found the ion.", "check_in_a_second_code": "Psi4 1.11 repeated ωB97M-V's single points for 56 small molecules drawn at random, from its own first guess and with no search for the electronic state. Of 99 adiabatic ionisation energies and affinities, 88 agree within 0.02 eV (about 0.2% of an ionisation energy, or 1% of an affinity), and 9 differ by over 0.1 eV. In 8 of those Psi4's total energies are the higher, as they would be if it stopped in a higher state. The median difference is 0.3 meV. ", "ionisation": {"vertical_ionisation_energy": {"eV": {"ωB97M-V": 8.44, "PBE0-D3(BJ)": 8.31, "r²SCAN-D4": 8.24, "B2GP-PLYP-D3(BJ)": 8.49, "CCSD(T)": 8.57}, "agreement": "They agree on its sign, and span 0.33 eV (4% of ωB97M-V's).", "of_which_eV": {"spin–orbit": 0.0}}, "adiabatic_ionisation_energy": {"the_ion_is": "rearranged", "eV": {"ωB97M-V": 7.7, "PBE0-D3(BJ)": 7.58, "r²SCAN-D4": 7.49, "B2GP-PLYP-D3(BJ)": 7.72, "CCSD(T)": 7.81}, "agreement": "They agree on its sign, and span 0.32 eV (4% of ωB97M-V's).", "of_which_eV": {"zero-point": -0.04, "spin–orbit": 0.0}}, "the_ion's_relaxation_from_the_neutral's_structure_in_ωB97M-V_eV": -0.7, "the_orbital_that_is_emptied_in_ωB97M-V": {"percent_on": {"N 2p": 68, "H 1s": 18, "Y 4d": 7}, "rms_radius_Å": 1.5, "without_that_electron_it_is_a": "doublet"}, "notes": ["YCl2(NEtMe)⁺ has 1 new Y–C contact at a bonding distance (2.83 Å).", "A spectrum is unlikely to show the adiabatic value, since that form is so unlike the neutral, and a barrier may lie between them.", "In the search's def2-SVP, the lowest form with the neutral's bonds is a doublet 0.2 eV higher, which may not be a minimum."]}, "attachment": {"vertical_electron_affinity": {"eV": {"ωB97M-V": 0.77, "PBE0-D3(BJ)": 0.91, "r²SCAN-D4": 0.98, "B2GP-PLYP-D3(BJ)": 0.86, "CCSD(T)": 0.88}, "agreement": "They agree on its sign, and span 0.21 eV (27% of ωB97M-V's).", "of_which_eV": {"spin–orbit": 0.0}}, "adiabatic_electron_affinity": {"eV": {"ωB97M-V": 0.93, "PBE0-D3(BJ)": 1.04, "r²SCAN-D4": 1.08, "B2GP-PLYP-D3(BJ)": 1.0, "CCSD(T)": 1.07}, "agreement": "They agree on its sign, and span 0.15 eV (16% of ωB97M-V's).", "of_which_eV": {"zero-point": 0.03, "spin–orbit": 0.0}}, "anion's_vertical_detachment_energy": {"eV": {"ωB97M-V": 1.11, "PBE0-D3(BJ)": 1.23, "r²SCAN-D4": 1.23, "B2GP-PLYP-D3(BJ)": 1.19, "CCSD(T)": 1.25}, "agreement": "They agree on its sign, and span 0.14 eV (13% of ωB97M-V's).", "of_which_eV": {"spin–orbit": 0.0}}, "the_ion's_relaxation_from_the_neutral's_structure_in_ωB97M-V_eV": -0.13, "the_extra_electron's_orbital_in_the_relaxed_anion_in_ωB97M-V": {"percent_on": {"Y 5s": 43, "Y 4d": 31, "beyond the free atoms' filled and partly filled shells": 23}, "rms_radius_Å": 2.3, "without_that_electron_it_is_a": "singlet"}}, "breaking": {"a_threshold_is": "The least energy that an electron has to bring, for two parts at rest in their lowest forms. An ion can appear later than that, since no barrier or rate of breaking is calculated, and attachment happens only at the molecule's resonances, which aren't calculated either. A negative threshold means that the step gives out energy. To break a bond into neutrals or an ion pair, an electron usually has to excite the molecule first, which can take several eV more than the energy given. Only the breaks that are listed were calculated, and another, such as one within a ligand or the loss of H2 or HX, may need less.", "breaks": [{"parts": [{"species": "YCl(NEtMe)", "name": "chloro(ethylmethylamido)yttrium", "spins": {"YCl(NEtMe)": "doublet", "YCl(NEtMe)⁺": "singlet", "YCl(NEtMe)⁻": "singlet"}, "in_ωB97M-V_eV": {"adiabatic ionisation energy, to YCl(NEtMe)⁺ (rearranged)": 5.52, "adiabatic electron affinity": 1.02}, "notes": ["YCl(NEtMe)⁺ has 1 new Y–C contact at a bonding distance (2.72 Å).", "In the search's def2-SVP, the lowest form with the neutral's bonds is a singlet 0.2 eV higher, which may not be a minimum."]}, {"species": "Cl", "name": "chlorine atom", "spins": {"Cl": "doublet", "Cl⁺": "triplet", "Cl⁻": "singlet"}, "in_ωB97M-V_eV": {"adiabatic ionisation energy": 12.99, "adiabatic electron affinity": 3.59}}], "thresholds": [{"bond dissociation energy at 0 K": "YCl2(NEtMe) → YCl(NEtMe) + Cl", "eV": {"ωB97M-V": 5.43, "PBE0-D3(BJ)": 5.3, "r²SCAN-D4": 5.35, "B2GP-PLYP-D3(BJ)": 5.36, "CCSD(T)": 5.35}, "agreement": "They agree on its sign, and span 0.13 eV (2% of ωB97M-V's).", "of_which_eV": {"zero-point": -0.04, "spin–orbit": -0.04}}, {"dissociative ionisation": "e⁻ + YCl2(NEtMe) → YCl(NEtMe)⁺ (rearranged) + Cl + 2 e⁻", "eV": {"ωB97M-V": 10.95, "PBE0-D3(BJ)": 10.86, "r²SCAN-D4": 10.88, "B2GP-PLYP-D3(BJ)": 10.92, "CCSD(T)": 10.95}, "agreement": "They agree on its sign, and span 0.09 eV (1% of ωB97M-V's).", "of_which_eV": {"zero-point": -0.01, "spin–orbit": -0.04}, "dissociation_energy_of_YCl2(NEtMe)⁺_into_these_in_ωB97M-V_eV": 3.25}, {"dissociative ionisation": "e⁻ + YCl2(NEtMe) → YCl(NEtMe) + Cl⁺ + 2 e⁻", "eV": {"ωB97M-V": 18.41, "PBE0-D3(BJ)": 18.27, "r²SCAN-D4": 18.37, "B2GP-PLYP-D3(BJ)": 18.25, "CCSD(T)": 18.25}, "agreement": "They agree on its sign, and span 0.16 eV (1% of ωB97M-V's).", "of_which_eV": {"zero-point": -0.04, "spin–orbit": -0.01}, "dissociation_energy_of_YCl2(NEtMe)⁺_into_these_in_ωB97M-V_eV": 10.71}, {"dissociative attachment": "e⁻ + YCl2(NEtMe) → YCl(NEtMe)⁻ + Cl", "eV": {"ωB97M-V": 4.4, "PBE0-D3(BJ)": 4.42, "r²SCAN-D4": 4.56, "B2GP-PLYP-D3(BJ)": 4.37, "CCSD(T)": 4.17}, "agreement": "They agree on its sign, and span 0.39 eV (9% of ωB97M-V's).", "of_which_eV": {"zero-point": -0.07, "spin–orbit": -0.04}, "dissociation_energy_of_YCl2(NEtMe)⁻_into_these_in_ωB97M-V_eV": 5.33}, {"dissociative attachment": "e⁻ + YCl2(NEtMe) → YCl(NEtMe) + Cl⁻", "eV": {"ωB97M-V": 1.84, "PBE0-D3(BJ)": 1.78, "r²SCAN-D4": 1.78, "B2GP-PLYP-D3(BJ)": 1.85, "CCSD(T)": 1.83}, "agreement": "They agree on its sign, and span 0.07 eV (4% of ωB97M-V's).", "of_which_eV": {"zero-point": -0.04, "spin–orbit": 0.0}, "dissociation_energy_of_YCl2(NEtMe)⁻_into_these_in_ωB97M-V_eV": 2.77}, {"ion pair": "e⁻ + YCl2(NEtMe) → YCl(NEtMe)⁺ (rearranged) + Cl⁻ + e⁻", "eV": {"ωB97M-V": 7.36, "PBE0-D3(BJ)": 7.34, "r²SCAN-D4": 7.31, "B2GP-PLYP-D3(BJ)": 7.41, "CCSD(T)": 7.43}, "agreement": "They agree on its sign, and span 0.12 eV (2% of ωB97M-V's).", "of_which_eV": {"zero-point": -0.01, "spin–orbit": 0.0}}]}, {"parts": [{"species": "YCl2", "name": "yttrium dichloride", "spins": {"YCl2": "doublet", "YCl2⁺": "singlet", "YCl2⁻": "singlet"}, "in_ωB97M-V_eV": {"adiabatic ionisation energy": 6.56, "adiabatic electron affinity": 1.59}}, {"species": "NEtMe", "name": "ethylmethylaminyl radical", "spins": {"NEtMe": "doublet", "NEtMe⁺": "singlet", "NEtMe⁻": "singlet"}, "in_ωB97M-V_eV": {"adiabatic ionisation energy, to NEtMe⁺ (rearranged)": 5.19, "adiabatic electron affinity": 0.57}, "notes": ["NEtMe⁺ has 1 stretched or broken C–H bond (1.97 Å) and 1 new N–H contact at a bonding distance (1.02 Å).", "In the search's def2-SVP, the lowest form with the neutral's bonds is a triplet 3.6 eV higher, which may not be a minimum."]}], "thresholds": [{"bond dissociation energy at 0 K": "YCl2(NEtMe) → YCl2 + NEtMe", "eV": {"ωB97M-V": 3.8, "PBE0-D3(BJ)": 3.66, "r²SCAN-D4": 3.6, "B2GP-PLYP-D3(BJ)": 3.79, "CCSD(T)": 3.89}, "agreement": "They agree on its sign, and span 0.29 eV (8% of ωB97M-V's).", "of_which_eV": {"zero-point": -0.11, "spin–orbit": 0.0}}, {"dissociative ionisation": "e⁻ + YCl2(NEtMe) → YCl2⁺ + NEtMe + 2 e⁻", "eV": {"ωB97M-V": 10.36, "PBE0-D3(BJ)": 10.23, "r²SCAN-D4": 10.13, "B2GP-PLYP-D3(BJ)": 10.42, "CCSD(T)": 10.53}, "agreement": "They agree on its sign, and span 0.40 eV (4% of ωB97M-V's).", "of_which_eV": {"zero-point": -0.1, "spin–orbit": 0.0}, "dissociation_energy_of_YCl2(NEtMe)⁺_into_these_in_ωB97M-V_eV": 2.66}, {"dissociative ionisation": "e⁻ + YCl2(NEtMe) → YCl2 + NEtMe⁺ (rearranged) + 2 e⁻", "eV": {"ωB97M-V": 8.99, "PBE0-D3(BJ)": 8.94, "r²SCAN-D4": 8.97, "B2GP-PLYP-D3(BJ)": 8.96, "CCSD(T)": 9.1}, "agreement": "They agree on its sign, and span 0.16 eV (2% of ωB97M-V's).", "of_which_eV": {"zero-point": 0.02, "spin–orbit": 0.0}, "dissociation_energy_of_YCl2(NEtMe)⁺_into_these_in_ωB97M-V_eV": 1.29}, {"dissociative attachment": "e⁻ + YCl2(NEtMe) → YCl2⁻ + NEtMe", "eV": {"ωB97M-V": 2.21, "PBE0-D3(BJ)": 2.3, "r²SCAN-D4": 2.41, "B2GP-PLYP-D3(BJ)": 2.27, "CCSD(T)": 2.25}, "agreement": "They agree on its sign, and span 0.20 eV (9% of ωB97M-V's).", "of_which_eV": {"zero-point": -0.12, "spin–orbit": 0.0}, "dissociation_energy_of_YCl2(NEtMe)⁻_into_these_in_ωB97M-V_eV": 3.14}, {"dissociative attachment": "e⁻ + YCl2(NEtMe) → YCl2 + NEtMe⁻", "eV": {"ωB97M-V": 3.23, "PBE0-D3(BJ)": 3.17, "r²SCAN-D4": 3.1, "B2GP-PLYP-D3(BJ)": 3.22, "CCSD(T)": 3.26}, "agreement": "They agree on its sign, and span 0.16 eV (5% of ωB97M-V's).", "of_which_eV": {"zero-point": -0.19, "spin–orbit": 0.0}, "dissociation_energy_of_YCl2(NEtMe)⁻_into_these_in_ωB97M-V_eV": 4.16}, {"ion pair": "e⁻ + YCl2(NEtMe) → YCl2⁻ + NEtMe⁺ (rearranged) + e⁻", "eV": {"ωB97M-V": 7.4, "PBE0-D3(BJ)": 7.58, "r²SCAN-D4": 7.78, "B2GP-PLYP-D3(BJ)": 7.44, "CCSD(T)": 7.46}, "agreement": "They agree on its sign, and span 0.38 eV (5% of ωB97M-V's).", "of_which_eV": {"zero-point": 0.01, "spin–orbit": 0.0}}]}], "notes": ["In ωB97M-V the lowest dissociative ionisation here is e⁻ + YCl2(NEtMe) → YCl2 + NEtMe⁺ (rearranged) + 2 e⁻, at 8.99 eV. It's the lowest in the other methods too.", "Of the thresholds given, the lowest whose ion keeps its own bonds is e⁻ + YCl2(NEtMe) → YCl2⁺ + NEtMe + 2 e⁻, at 10.36 eV.", "In ωB97M-V the lowest dissociative attachment here is e⁻ + YCl2(NEtMe) → YCl(NEtMe) + Cl⁻, at 1.84 eV. It's the lowest in the other methods too."]}, "structures": [{"species": "YCl2(NEtMe)", "spin": "singlet", "in_ωB97X-D3(BJ)": {"parts": [{"part": "Y", "count": 1, "Hirshfeld_charge_e": 0.82}, {"part": "Cl", "count": 2, "distances_Å": {"Y–Cl": 2.471}, "Hirshfeld_charge_e": -0.33}, {"part": "NEtMe", "count": 1, "distances_Å": {"Y–N": 2.102}, "Hirshfeld_charge_e": -0.17}], "angles_degrees": {"Cl–Y–Cl": [122], "Cl–Y–N": [116, 121]}, "zero_point_energy_eV": 3.058, "atoms_Å": "Y 0.000 0.000 0.000; Cl 0.528 -0.283 2.397; Cl -0.909 2.104 -0.908; C -0.373 -0.667 -3.366; C 0.182 -1.896 -2.658; N 0.359 -1.661 -1.238; C 0.897 -2.824 -0.544; H 0.303 0.198 -3.259; H -1.356 -0.377 -2.958; H -0.504 -0.854 -4.442; H -0.499 -2.757 -2.820; H 1.150 -2.184 -3.119; H 1.024 -2.615 0.535; H 1.889 -3.119 -0.937; H 0.230 -3.703 -0.629"}}, {"species": "YCl2(NEtMe)⁺", "spin": "doublet", "⟨S²⟩_in_ωB97M-V": 0.75, "starts_relaxed": {"by the learned potential": 26, "by DFT": 3}, "in_ωB97X-D3(BJ)": {"parts": [{"part": "Y", "count": 1, "Hirshfeld_charge_e": 0.88, "Hirshfeld_spin": 0.03}, {"part": "Cl", "count": 2, "distances_Å": {"Y–Cl": 2.391}, "Hirshfeld_charge_e": -0.23, "Hirshfeld_spin": 0.01}, {"part": "NEtMe", "count": 1, "distances_Å": {"Y–N": 2.337}, "Hirshfeld_charge_e": 0.58, "Hirshfeld_spin": 0.96}], "angles_degrees": {"Cl–Y–Cl": [124], "Cl–Y–N": [102, 105]}, "zero_point_energy_eV": 3.022, "atoms_Å": "Y 0.000 0.000 0.000; Cl 1.686 0.493 1.622; Cl -2.339 -0.065 0.490; C 0.085 -0.887 -2.688; C 0.341 -2.274 -2.099; N 0.418 -2.204 -0.658; C 0.617 -3.432 0.056; H 0.908 -0.177 -2.450; H -0.907 -0.484 -2.397; H 0.064 -0.911 -3.787; H -0.461 -2.981 -2.384; H 1.283 -2.707 -2.488; H 1.055 -3.234 1.044; H 1.234 -4.146 -0.513; H -0.378 -3.897 0.215"}}, {"species": "YCl2(NEtMe)⁻", "spin": "doublet", "⟨S²⟩_in_ωB97M-V": 0.75, "starts_relaxed": {"by the learned potential": 26, "by DFT": 3}, "in_ωB97X-D3(BJ)": {"parts": [{"part": "Y", "count": 1, "Hirshfeld_charge_e": 0.19, "Hirshfeld_spin": 0.91}, {"part": "Cl", "count": 2, "distances_Å": {"Y–Cl": 2.529}, "Hirshfeld_charge_e": -0.4, "Hirshfeld_spin": 0.02}, {"part": "NEtMe", "count": 1, "distances_Å": {"Y–N": 2.161}, "Hirshfeld_charge_e": -0.39, "Hirshfeld_spin": 0.06}], "angles_degrees": {"Cl–Y–Cl": [113], "Cl–Y–N": [109, 114]}, "zero_point_energy_eV": 3.027, "atoms_Å": "Y 0.000 0.000 0.000; Cl -1.112 2.206 -0.542; Cl 2.042 0.263 1.473; C -1.331 -0.463 -3.181; C -0.078 -1.321 -3.036; N 0.525 -1.177 -1.735; C 1.693 -2.019 -1.592; H -1.098 0.606 -3.056; H -2.078 -0.733 -2.414; H -1.799 -0.601 -4.170; H -0.344 -2.386 -3.229; H 0.643 -1.048 -3.842; H 2.141 -1.907 -0.588; H 2.491 -1.770 -2.326; H 1.458 -3.099 -1.726"}}], "run_times": ["ωB97X-D3(BJ) relaxations of a neutral species, with its vibrations, and its single points in four functionals and with spin–orbit coupling, and its ions at that structure, its Hartree–Fock orbitals and its dipole in small fields, in PySCF, 2 runs (14 to 15 atoms): 921 to 1,211 s each on 8 vCPUs (AMD EPYC).", "CCSD(T) in a quadruple-zeta basis, in PySCF, 6 runs (15 atoms): 692 to 9,861 s each on 32 vCPUs (AMD EPYC, Intel Xeon).", "search over the ions' shapes, conformers and spins, with the learned potential OrbMol-v2, 4 runs (3 to 15 atoms): 22 to 121 s each on 4 vCPUs (AMD EPYC).", "ωB97X-D3(BJ) relaxations of a cation, with its vibrations, and its single points in four functionals and with spin–orbit coupling, in PySCF, 2 runs (14 to 15 atoms): 567 to 1,112 s each on 8 vCPUs (AMD EPYC).", "ωB97X-D3(BJ) relaxations of an anion, with its vibrations, and its single points in four functionals and with spin–orbit coupling, in PySCF, 2 runs (14 to 15 atoms): 871 to 1,251 s each on 8 vCPUs (AMD EPYC, Intel Xeon).", "search over shapes, conformers and spins, with the learned potential OrbMol-v2 (14 atoms): 33 s on 4 vCPUs (AMD EPYC).", "CCSD(T) in a quadruple-zeta basis, in PySCF, 6 runs (14 atoms): 498 to 4,956 s each on 16 vCPUs (AMD EPYC, Intel Xeon).", "ωB97X-D3(BJ) relaxations of a cation, with a single point in ωB97M-V, in PySCF (14 atoms): 85 s on 4 vCPUs (AMD EPYC).", "ωB97X-D3(BJ) relaxations of a neutral species, with its vibrations, and its single points in four functionals and with spin–orbit coupling, and its ions at that structure, its Hartree–Fock orbitals and its dipole in small fields, in PySCF, 3 runs (1 to 12 atoms): 20 to 809 s each on 4 vCPUs (AMD EPYC).", "CCSD(T) in a quadruple-zeta basis, in PySCF, 3 runs (1 atoms): 6 to 10 s each on 4 vCPUs (AMD EPYC).", "ωB97X-D3(BJ) relaxations of a cation, with its vibrations, and its single points in four functionals and with spin–orbit coupling, in PySCF, 3 runs (1 to 12 atoms): 14 to 528 s each on 4 vCPUs (AMD EPYC).", "ωB97X-D3(BJ) relaxations of an anion, with its vibrations, and its single points in four functionals and with spin–orbit coupling, in PySCF, 3 runs (1 to 12 atoms): 13 to 595 s each on 4 vCPUs (AMD EPYC).", "CCSD(T) in a quadruple-zeta basis, in PySCF, 6 runs (3 to 12 atoms): 49 to 526 s each on 8 vCPUs (AMD EPYC)."]}